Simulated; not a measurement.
{"series": "Monolayers of NbOI₂'s type, with Ta, X and I (X above, I below)", "what_changes": "the element X", "about": "These values are gathered from the members' own records, and the series may have further members that aren't given here. A pair of members is compared in the methods that have both. The methods disagree on it if two put it in opposite orders, each by more than any stated margin, and it's otherwise too close to tell if one is within that margin. Signs are counted likewise. A percentage is null where the mean size is within the margin. Agreement between methods doesn't show that they're right.", "quantities": [{"quantity": "the size of the polarisation along x, in pC/m", "methods_and_checks": ["Plane-wave PAW DFT in VASP, for free-standing layers with static nuclei, each in its method's own structure. Any values in HSE06 or the RPA are instead single points on the r²SCAN+rVV10 structures. Each layer's type of structure is assumed, and it may never have been made in that form. The layer has metal–oxygen chains along x, which halogens bridge along y, in a rectangular cell of 8 atoms. Its polar shift is the metals' along x, from midway between their oxygens. The pairing is the difference between the long and short metal–metal distances along y. The barrier is the top of the path over the polar form, with that form's lattice held. Polarisations, energies and gaps weren't checked against measurements. r²SCAN+rVV10's polar displacements are 21% off those measured in bulk crystals."], "members": [{"member": "TaOBrI (Br above, I below)", "r²SCAN+rVV10": 0.0, "r²SCAN": 0.0, "PBEsol": 0.0, "LDA": 0.0}, {"member": "TaOClI (Cl above, I below)", "r²SCAN+rVV10": 0.0, "r²SCAN": 0.0, "PBEsol": 0.0, "LDA": 0.0}], "agreement": {"margin": 2.0, "all methods": {"on_each_member's_sign": {"agree": 0, "disagree": 0, "too_close_to_tell": 2}, "on_each_pair's_order": {"agree": 0, "disagree": 0, "too_close_to_tell": 1}}, "r²SCAN against r²SCAN+rVV10": {"on_each_member's_sign": {"agree": 0, "disagree": 0, "too_close_to_tell": 2}, "on_each_pair's_order": {"agree": 0, "disagree": 0, "too_close_to_tell": 1}, "mean_difference": 0.0, "mean_absolute_difference_as_percent_of_the_mean_size": null, "mean_absolute_difference_in_changes_between_members_as_percent_of_their_mean_size": null}, "PBEsol against r²SCAN+rVV10": {"on_each_member's_sign": {"agree": 0, "disagree": 0, "too_close_to_tell": 2}, "on_each_pair's_order": {"agree": 0, "disagree": 0, "too_close_to_tell": 1}, "mean_difference": 0.0, "mean_absolute_difference_as_percent_of_the_mean_size": null, "mean_absolute_difference_in_changes_between_members_as_percent_of_their_mean_size": null}, "LDA against r²SCAN+rVV10": {"on_each_member's_sign": {"agree": 0, "disagree": 0, "too_close_to_tell": 2}, "on_each_pair's_order": {"agree": 0, "disagree": 0, "too_close_to_tell": 1}, "mean_difference": 0.0, "mean_absolute_difference_as_percent_of_the_mean_size": null, "mean_absolute_difference_in_changes_between_members_as_percent_of_their_mean_size": null}}}, {"quantity": "the energy with no polar shift over the polar form's, on that form's lattice, in meV per cell", "methods_and_checks": ["Plane-wave PAW DFT in VASP, for free-standing layers with static nuclei, each in its method's own structure. Any values in HSE06 or the RPA are instead single points on the r²SCAN+rVV10 structures. Each layer's type of structure is assumed, and it may never have been made in that form. The layer has metal–oxygen chains along x, which halogens bridge along y, in a rectangular cell of 8 atoms. Its polar shift is the metals' along x, from midway between their oxygens. The pairing is the difference between the long and short metal–metal distances along y. The barrier is the top of the path over the polar form, with that form's lattice held. Polarisations, energies and gaps weren't checked against measurements. r²SCAN+rVV10's polar displacements are 21% off those measured in bulk crystals."], "members": [{"member": "TaOBrI (Br above, I below)", "r²SCAN+rVV10": 0.0, "r²SCAN": 0.01, "PBEsol": 0.0, "LDA": 0.0}, {"member": "TaOClI (Cl above, I below)", "r²SCAN+rVV10": 0.0, "r²SCAN": -0.02, "PBEsol": 0.0, "LDA": 0.0}], "agreement": {"margin": 0.5, "all methods": {"on_each_member's_sign": {"agree": 0, "disagree": 0, "too_close_to_tell": 2}, "on_each_pair's_order": {"agree": 0, "disagree": 0, "too_close_to_tell": 1}}, "r²SCAN against r²SCAN+rVV10": {"on_each_member's_sign": {"agree": 0, "disagree": 0, "too_close_to_tell": 2}, "on_each_pair's_order": {"agree": 0, "disagree": 0, "too_close_to_tell": 1}, "mean_difference": -0.005, "mean_absolute_difference_as_percent_of_the_mean_size": null, "mean_absolute_difference_in_changes_between_members_as_percent_of_their_mean_size": null}, "PBEsol against r²SCAN+rVV10": {"on_each_member's_sign": {"agree": 0, "disagree": 0, "too_close_to_tell": 2}, "on_each_pair's_order": {"agree": 0, "disagree": 0, "too_close_to_tell": 1}, "mean_difference": 0.0, "mean_absolute_difference_as_percent_of_the_mean_size": null, "mean_absolute_difference_in_changes_between_members_as_percent_of_their_mean_size": null}, "LDA against r²SCAN+rVV10": {"on_each_member's_sign": {"agree": 0, "disagree": 0, "too_close_to_tell": 2}, "on_each_pair's_order": {"agree": 0, "disagree": 0, "too_close_to_tell": 1}, "mean_difference": 0.0, "mean_absolute_difference_as_percent_of_the_mean_size": null, "mean_absolute_difference_in_changes_between_members_as_percent_of_their_mean_size": null}}}, {"quantity": "the polar shift along x, in Å", "methods_and_checks": ["Plane-wave PAW DFT in VASP, for free-standing layers with static nuclei, each in its method's own structure. Any values in HSE06 or the RPA are instead single points on the r²SCAN+rVV10 structures. Each layer's type of structure is assumed, and it may never have been made in that form. The layer has metal–oxygen chains along x, which halogens bridge along y, in a rectangular cell of 8 atoms. Its polar shift is the metals' along x, from midway between their oxygens. The pairing is the difference between the long and short metal–metal distances along y. The barrier is the top of the path over the polar form, with that form's lattice held. Polarisations, energies and gaps weren't checked against measurements. r²SCAN+rVV10's polar displacements are 21% off those measured in bulk crystals."], "members": [{"member": "TaOBrI (Br above, I below)", "r²SCAN+rVV10": 0.001, "r²SCAN": 0.0, "PBEsol": 0.0, "LDA": 0.0}, {"member": "TaOClI (Cl above, I below)", "r²SCAN+rVV10": 0.0, "r²SCAN": 0.0, "PBEsol": 0.0, "LDA": 0.0}], "agreement": {"margin": 0.01, "all methods": {"on_each_member's_sign": {"agree": 0, "disagree": 0, "too_close_to_tell": 2}, "on_each_pair's_order": {"agree": 0, "disagree": 0, "too_close_to_tell": 1}}, "r²SCAN against r²SCAN+rVV10": {"on_each_member's_sign": {"agree": 0, "disagree": 0, "too_close_to_tell": 2}, "on_each_pair's_order": {"agree": 0, "disagree": 0, "too_close_to_tell": 1}, "mean_difference": -0.0005, "mean_absolute_difference_as_percent_of_the_mean_size": null, "mean_absolute_difference_in_changes_between_members_as_percent_of_their_mean_size": null}, "PBEsol against r²SCAN+rVV10": {"on_each_member's_sign": {"agree": 0, "disagree": 0, "too_close_to_tell": 2}, "on_each_pair's_order": {"agree": 0, "disagree": 0, "too_close_to_tell": 1}, "mean_difference": -0.0005, "mean_absolute_difference_as_percent_of_the_mean_size": null, "mean_absolute_difference_in_changes_between_members_as_percent_of_their_mean_size": null}, "LDA against r²SCAN+rVV10": {"on_each_member's_sign": {"agree": 0, "disagree": 0, "too_close_to_tell": 2}, "on_each_pair's_order": {"agree": 0, "disagree": 0, "too_close_to_tell": 1}, "mean_difference": -0.0005, "mean_absolute_difference_as_percent_of_the_mean_size": null, "mean_absolute_difference_in_changes_between_members_as_percent_of_their_mean_size": null}}}, {"quantity": "the gap, in eV", "methods_and_checks": ["Plane-wave PAW DFT in VASP, for free-standing layers with static nuclei, each in its method's own structure. Any values in HSE06 or the RPA are instead single points on the r²SCAN+rVV10 structures. Each layer's type of structure is assumed, and it may never have been made in that form. The layer has metal–oxygen chains along x, which halogens bridge along y, in a rectangular cell of 8 atoms. Its polar shift is the metals' along x, from midway between their oxygens. The pairing is the difference between the long and short metal–metal distances along y. The barrier is the top of the path over the polar form, with that form's lattice held. Polarisations, energies and gaps weren't checked against measurements. r²SCAN+rVV10's polar displacements are 21% off those measured in bulk crystals."], "members": [{"member": "TaOBrI (Br above, I below)", "r²SCAN+rVV10": 1.191, "r²SCAN": 1.184, "PBEsol": 0.862, "PBEsol with spin–orbit coupling": 0.824, "LDA": 0.834, "HSE06": 1.81}, {"member": "TaOClI (Cl above, I below)", "r²SCAN+rVV10": 1.149, "r²SCAN": 1.142, "PBEsol": 0.815, "PBEsol with spin–orbit coupling": 0.764, "LDA": 0.783, "HSE06": 1.789}], "agreement": {"margin": 0.02, "all methods": {"on_each_member's_sign": {"agree": 2, "disagree": 0}, "on_each_pair's_order": {"agree": 1, "disagree": 0}}, "r²SCAN against r²SCAN+rVV10": {"on_each_member's_sign": {"agree": 2, "disagree": 0}, "on_each_pair's_order": {"agree": 1, "disagree": 0}, "mean_difference": -0.007, "mean_absolute_difference_as_percent_of_the_mean_size": 0.6, "mean_absolute_difference_in_changes_between_members_as_percent_of_their_mean_size": 0.0}, "PBEsol against r²SCAN+rVV10": {"on_each_member's_sign": {"agree": 2, "disagree": 0}, "on_each_pair's_order": {"agree": 1, "disagree": 0}, "mean_difference": -0.332, "mean_absolute_difference_as_percent_of_the_mean_size": 28.3, "mean_absolute_difference_in_changes_between_members_as_percent_of_their_mean_size": 11.9}, "PBEsol with spin–orbit coupling against r²SCAN+rVV10": {"on_each_member's_sign": {"agree": 2, "disagree": 0}, "on_each_pair's_order": {"agree": 1, "disagree": 0}, "mean_difference": -0.376, "mean_absolute_difference_as_percent_of_the_mean_size": 32.1, "mean_absolute_difference_in_changes_between_members_as_percent_of_their_mean_size": 42.9}, "LDA against r²SCAN+rVV10": {"on_each_member's_sign": {"agree": 2, "disagree": 0}, "on_each_pair's_order": {"agree": 1, "disagree": 0}, "mean_difference": -0.362, "mean_absolute_difference_as_percent_of_the_mean_size": 30.9, "mean_absolute_difference_in_changes_between_members_as_percent_of_their_mean_size": 21.4}, "HSE06 against r²SCAN+rVV10": {"on_each_member's_sign": {"agree": 2, "disagree": 0}, "on_each_pair's_order": {"agree": 1, "disagree": 0}, "mean_difference": 0.629, "mean_absolute_difference_as_percent_of_the_mean_size": 53.8, "mean_absolute_difference_in_changes_between_members_as_percent_of_their_mean_size": 50.0}}}]}